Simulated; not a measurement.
{"material": "amorphous Cu₅₆Y₂₁Si₁₅Al₈", "family": "amorphous metals", "design": {"base": "Cu", "second": "Si", "second_percent": 15, "third": "Al", "third_percent": 8, "fourth": "Y", "fourth_percent": 21}, "nominal_atomic_percent": {"Al": 8.0, "Cu": 56.0, "Si": 15.0, "Y": 21.0}, "method": "One cell of this glass, which learned potentials quenched from the melt and DFT then relaxed. One cell's values scatter about the glass's. So fast a quench leaves more disorder than a real glass has, and the composition may really crystallise or unmix. VASP then calculated the cells in r²SCAN at one k-point, without spin. A cell counts as relaxed if no force is over 0.15 eV/Å. A learned potential proposes how the ions follow a strain, and directions in which it slides are pinned. That can leave one cell's modulus a fifth too high. The moduli are Voigt's averages, an upper bound. Neighbours are counted within the mean of their solid-angle shells, and their means are over the atoms. The mean bond length averages each kind of bond's median. The formation energy is from the elements' crystals and molecules, whose runs had their own cutoff and k-meshes, with no correction.", "check_against_measurements": {"summary": "Against measurements on amorphous metals, this method's mean error, and its root-mean-square error in a change, were: density 3% high and 9% (31 cases); Young's modulus 9% low and 17% (58 cases, and 2 with no value). Over amorphous materials of all sorts, they were 1% high and 2% for 50 bond lengths, and 1% high and 13% for 53 coordination numbers. No formation energy or thermal conductivity was compared. Magnetisations were compared almost only for alloys rich in Fe, Co and Ni. The spins start parallel, so a dilute alloy can keep a moment here and really be no ferromagnet, as Co₄₅Y₅₅ did, with 0.12 T.", "properties": {"density": {"bar": "missed, with an error in a change of 9%, against a bar of 5.5% and 80% for predicting no change", "least_change_taken_as_resolved": "10%"}, "Young's modulus": {"bar": "missed, with an error in a change of 17% (20% among films), against a bar of 11% and 81% for predicting no change", "least_change_taken_as_resolved": "22%"}}}, "caution": "Some of these results are doubtful; see the notes after them.", "atoms_in_the_cell": {"Al": 8, "Cu": 57, "Si": 15, "Y": 21}, "density_g_per_cm3": 6.251, "mean_coordination": 11.406, "mean_bond_length_angstrom": 2.793, "formation_energy_ev_per_atom": -0.287, "failures": ["It gave no elastic constants. They came out unstable, which this method's noise can cause."], "structure_from_the_learned_potential": {"cubic_cell_side_angstrom": 11.794, "positions_angstrom": {"Al": [[8.279, 6.612, 8.87], [1.596, 5.096, 1.407], [5.178, 3.404, 7.92], [4.323, 10.422, 3.462], [2.58, 3.53, 8.001], [1.019, 2.578, 0.221], [9.62, 3.908, 1.96], [5.455, 0.605, 11.384]], "Cu": [[10.832, 8.888, 0.145], [1.031, 0.493, 5.503], [4.105, 4.662, 2.022], [9.601, 11.076, 11.264], [0.032, 3.994, 3.02], [8.234, 1.65, 2.798], [10.69, 7.37, 5.706], [6.228, 4.833, 6.264], [1.685, 10.216, 3.775], [4.102, 2.271, 1.326], [7.946, 7.87, 2.729], [4.063, 1.692, 9.346], [2.143, 5.975, 8.431], [9.01, 8.737, 10.34], [11.112, 4.281, 11.698], [0.688, 4.24, 9.539], [5.715, 5.385, 3.93], [9.823, 8.46, 8.03], [6.222, 2.623, 10.033], [10.433, 6.077, 7.779], [8.597, 3.389, 10.916], [5.768, 0.681, 2.575], [1.492, 9.255, 10.595], [11.07, 6.17, 1.412], [7.912, 0.984, 10.443], [3.626, 8.028, 10.634], [7.848, 5.387, 2.818], [1.562, 1.999, 9.61], [5.0, 9.699, 9.468], [2.408, 4.334, 3.808], [3.82, 11.586, 1.409], [11.121, 1.804, 2.0], [9.968, 5.983, 3.661], [7.488, 1.623, 5.207], [3.295, 6.71, 0.728], [2.881, 7.235, 6.38], [9.039, 10.846, 8.813], [2.208, 2.697, 5.666], [0.607, 6.352, 3.42], [1.073, 7.771, 1.07], [3.65, 4.809, 6.151], [7.226, 8.97, 8.404], [5.494, 0.183, 5.138], [0.572, 7.914, 7.495], [5.856, 6.56, 1.932], [2.815, 9.342, 1.41], [7.177, 10.431, 10.554], [6.762, 4.936, 10.156], [10.887, 3.636, 7.6], [8.908, 0.612, 6.923], [4.019, 1.412, 6.9], [2.174, 9.627, 6.337], [9.65, 4.909, 5.788], [9.778, 11.454, 1.936], [7.479, 11.685, 0.967], [6.659, 7.91, 10.39], [2.874, 1.083, 11.376]], "Si": [[5.031, 6.767, 5.631], [0.993, 8.145, 5.023], [11.193, 10.072, 9.629], [5.895, 8.253, 3.784], [8.604, 9.464, 1.059], [2.771, 8.402, 8.464], [0.589, 1.9, 7.31], [9.215, 1.603, 0.575], [3.193, 11.544, 5.486], [8.225, 10.053, 6.663], [3.452, 10.546, 11.116], [7.814, 3.953, 4.682], [11.471, 11.591, 3.549], [5.383, 6.332, 11.514], [10.069, 4.643, 9.646]], "Y": [[0.058, 6.924, 10.235], [2.129, 11.312, 8.571], [5.075, 9.448, 6.489], [10.601, 1.446, 9.613], [7.928, 7.26, 5.739], [5.642, 9.23, 0.896], [10.404, 2.225, 4.936], [3.508, 4.153, 10.876], [7.742, 10.699, 3.914], [6.387, 0.268, 8.115], [0.666, 11.257, 0.564], [3.204, 7.249, 3.42], [11.046, 10.386, 6.37], [10.801, 8.722, 2.98], [2.054, 1.539, 3.03], [4.991, 2.838, 4.416], [0.749, 5.173, 5.933], [8.542, 6.392, 0.203], [5.069, 6.508, 8.48], [6.598, 3.398, 1.168], [8.144, 3.433, 7.799]]}}, "structure_relaxed_by_dft": {"cubic_cell_side_angstrom": 11.762, "positions_angstrom": {"Al": [[8.268, 6.469, 8.623], [1.624, 5.205, 1.415], [5.171, 3.385, 7.812], [4.286, 10.458, 3.452], [2.591, 3.493, 7.982], [1.118, 2.582, 0.451], [9.611, 3.809, 1.807], [5.439, 0.751, 11.471]], "Cu": [[10.817, 8.892, 0.142], [0.963, 0.457, 5.591], [4.073, 4.725, 2.082], [9.572, 11.08, 11.253], [0.091, 3.875, 2.806], [8.131, 1.733, 2.815], [10.659, 7.275, 5.756], [6.447, 4.835, 6.191], [1.648, 10.148, 3.848], [4.019, 2.359, 1.343], [7.779, 7.995, 2.588], [3.985, 1.791, 9.309], [2.276, 5.972, 8.431], [8.982, 8.766, 10.323], [11.362, 4.343, 11.574], [0.614, 4.324, 9.218], [6.042, 5.417, 3.799], [9.876, 8.39, 8.121], [6.119, 2.663, 10.037], [10.597, 6.054, 7.918], [8.588, 3.355, 10.994], [5.672, 0.771, 2.553], [1.654, 9.216, 10.712], [10.962, 6.027, 1.529], [7.843, 1.009, 10.424], [3.409, 7.371, 10.321], [8.169, 5.643, 2.672], [1.489, 2.114, 9.707], [4.87, 9.388, 9.431], [2.327, 4.29, 3.772], [3.788, 11.56, 1.381], [11.089, 1.686, 2.022], [10.142, 5.434, 3.928], [7.424, 1.731, 5.236], [3.379, 6.806, 0.798], [2.91, 7.172, 6.329], [8.996, 10.823, 8.774], [2.176, 2.692, 5.643], [0.628, 6.298, 3.45], [1.043, 7.742, 1.162], [3.661, 4.79, 6.199], [7.229, 8.905, 8.331], [5.403, 0.286, 5.117], [0.631, 7.842, 7.473], [5.816, 6.593, 1.857], [2.799, 9.34, 1.392], [7.139, 10.409, 10.523], [6.757, 4.944, 10.112], [10.703, 3.546, 7.579], [8.789, 0.611, 6.882], [3.937, 1.444, 6.854], [2.099, 9.594, 6.335], [9.327, 4.986, 6.115], [9.763, 11.338, 1.958], [7.425, 11.669, 0.997], [6.695, 7.813, 10.267], [2.895, 1.132, 11.344]], "Si": [[5.096, 6.685, 5.496], [0.954, 8.083, 5.03], [11.157, 10.046, 9.66], [5.826, 8.366, 3.762], [8.553, 9.473, 0.998], [2.8, 8.425, 8.381], [0.598, 1.977, 7.331], [9.147, 1.53, 0.636], [3.154, 11.485, 5.512], [8.095, 10.092, 6.636], [3.548, 10.629, 10.978], [7.914, 3.983, 4.454], [11.42, 11.511, 3.591], [5.379, 6.334, 11.414], [10.045, 4.589, 9.665]], "Y": [[0.224, 6.913, 10.263], [2.03, 11.311, 8.582], [5.012, 9.365, 6.404], [10.569, 1.457, 9.671], [7.933, 7.37, 5.574], [5.583, 9.214, 0.781], [10.381, 2.292, 4.9], [3.431, 4.246, 10.816], [7.675, 10.757, 3.907], [6.24, 0.211, 8.185], [0.707, 11.241, 0.563], [3.198, 7.266, 3.448], [10.917, 10.253, 6.317], [10.692, 8.599, 2.981], [2.103, 1.404, 3.122], [4.964, 2.989, 4.397], [0.724, 5.091, 5.98], [8.59, 6.384, 0.036], [5.144, 6.428, 8.316], [6.544, 3.561, 1.224], [8.05, 3.286, 7.945]]}}, "notes_on_the_results": {"known_limit": "This method's moduli of metallic glasses are probably too high for r²SCAN, because DFT's stresses are taken along the ions' moves that a learned potential proposes. "}, "run_times": ["melt and quench on the learned potential PET-MAD-S 1.6 (with VASP's single points, to correct its pressure), 6 runs (99 to 101 atoms): 4,095 to 8,791 s each on 4 vCPUs (AMD EPYC, Intel Xeon).", "r²SCAN relaxation in VASP, 6 runs (99 to 101 atoms): 626 to 5,195 s each on 16 vCPUs (AMD EPYC, Intel Xeon).", "r²SCAN elastic constants in VASP, 4 runs (99 to 101 atoms): 1,457 to 2,377 s each on 16 vCPUs (AMD EPYC, Intel Xeon).", "r²SCAN elastic constants in VASP, with no result, 2 runs: 1,371 to 1,597 s each on 16 vCPUs (AMD EPYC)."]}